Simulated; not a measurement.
{"compound": "Re(Et)O3", "formula": "C2H5O3Re", "g_per_mol": 263.3, "ligands_with_charges_guessed_from_their_bond_lengths": {"Et": "C[CH2-], bound by 1 C", "O": "[O-2], bound by 1 O"}, "crystal": "The start is a measured structure (at 150 K, Downs et al., 2002, doi:10.1039/b204235p; COD 7011806). As it's used here, it's in P2_1/c and is made of molecules, with 4 C2H5O3Re in a primitive cell.", "method": "Plane-wave PAW DFT in VASP 6.6.1, at 520 eV, without spin–orbit coupling. rev-vdW-DF2 relaxed the crystal, with its cell and in its starting symmetry unless a mode at Γ proved clearly unstable, and the free molecule. r²SCAN-D4, r²SCAN+rVV10 and, in all but the dearest crystals, PBE0-D4 are single points on those structures. The compound is taken to stay this crystal and to evaporate whole: melting, other crystal forms, the loss of a ligand and decomposition weren't calculated, so a value doesn't show that it can be sublimed. Each molecule is in a cube that keeps it over 9 Å from its images, with a dipole correction. The crystal's k-mesh is 3×3×1 for its energies, in a primitive cell of 5.1×6.4×15.0 Å. PBE0's exact exchange is cut off at 7 Å in both phases. No larger or smaller molecule was tried in the vapour. Every method shares rev-vdW-DF2's harmonic vibrations. The crystal has no thermal expansion or disorder, which overstates the entropy of sublimation and the pressure. The gas is ideal, with one conformer and any mirror image. Above its melting point the real pressure is the liquid's, which is lower. The vibrations come from finite differences, of 0.007 Å in the gas and 0.007 Å in the crystal, in a cell of 176 atoms at one k-point, with Phonopy and no dipole–dipole correction. Imaginary modes count as real, and none as under 8 cm⁻¹. By our own approximation, each group that can turn has a weak further spring, so that its entropy tends to a free rotor's and doesn't grow without limit.", "known_errors": ["In a check against measurements, rev-vdW-DF2 met our marks for enthalpies and temperatures, but missed our mark for changes between like compounds. They're mostly halides, carbonyls, cyclopentadienyls and β-diketonates, with no amide or alkoxide. Some vibrations, single points and gases' shapes were redone after its first scores.", "On 69 measured crystals the enthalpy's mean error was 13% in rev-vdW-DF2, 13% in r²SCAN-D4, 19% in r²SCAN+rVV10 and 11% in PBE0-D4, with biases of +8%, +3%, +17% and +3%. Part of that is the measurements', as two of one compound differ by 13% on average, in the 39 that have several. In rev-vdW-DF2 the change between 92 like pairs was off by 14 kJ/mol (81% of its mean size), with the right sign in 40 of the 53 changes of 10 kJ/mol or more.", "On 29, the kelvins at which a measured pressure is reached were off by 8%, 12%, 8% and 12%, in that order of methods, and the pressures by a mean 1.0, 1.6, 1.0 and 1.7 powers of ten. For the 16 metal-organics, hypothetical packings included, log10 of the calculated pressure over the measured one averaged +1.2, +1.9, +0.1 and +2.4, and 9 M(acac)3's entropies of sublimation were 12 to 20% too high, which r²SCAN+rVV10's high enthalpies offset.", "Hypothetical packings were off by 24% in 25 enthalpies and 15% in 6 temperatures, in rev-vdW-DF2. The worst temperature, ZrBr4's, was off by -44%.", "A second DFT program, our DFT code, repeated 44 early crystals' static energies on the same structures. It differed by a mean 1.5% in r²SCAN+rVV10, but was always lower in rev-vdW-DF2: by 4 to 7% for compounds with carbon, and by up to 18% for halides.", "In small crystals, 680 eV (six tested) or finer grids (five) moved the static energies by 0.6% at most. Another 3 Å on the least vacuum and the mesh's least repeat (eleven) moved them by up to 0.3%, or 2% in SbI3. A larger cell for the vibrations moved six crystals' entropies by up to 1.6%, and their lowest optical modes by up to 7%, but in 39 whose first cell had forces of over 0.04 eV/Å it moved the entropy by up to 6%, and in 17 of those a low mode by 10 to 58%. ", "For a random 30 early molecules of over 35 atoms, a longer search of the gas's shapes, from another seed, gained at most 0.6 kJ/mol (0.3% of the static energy). "], "spin": {"net_unpaired_electrons": "0", "about": "No other spin of the crystal's own molecule was calculated."}, "sublimation": [{"change": "Re(Et)O3, crystal → Re(Et)O3, gas", "static_energy_kJ_per_mol": {"rev-vdW-DF2": 69.6, "r²SCAN-D4": 74.7, "r²SCAN+rVV10": 81.3, "PBE0-D4": 77.5, "range": "11.7 kJ/mol, 15% of their mean size"}, "enthalpy_at_298_K_kJ_per_mol": {"rev-vdW-DF2": 65.3, "r²SCAN-D4": 70.4, "r²SCAN+rVV10": 77.0, "PBE0-D4": 73.2, "range": "11.7 kJ/mol, 16% of their mean size"}, "entropy_at_298_K_and_1_bar_J_per_mol_K": 184, "zero_point_change_kJ_per_mol": -1.9}], "vapour_pressure_over_the_crystal": {"°C": [-50, 0, 25, 50], "log10_Pa": {"r²SCAN-D4": [-1.9, 1.2, 2.3], "r²SCAN+rVV10": [-3.4, -0.1, 1.1, 2.2], "PBE0-D4": [-2.5, 0.6, 1.8, 2.8]}, "K_at_which_it_is_133_Pa_(1_Torr)": {"rev-vdW-DF2": 273, "r²SCAN-D4": 294, "r²SCAN+rVV10": 322, "PBE0-D4": 306, "range": "49 K, 16% of their mean size"}}, "parts_of_the_first_static_energy_kJ_per_mol": {"parting_the_rigid_molecules_in_rev-vdW-DF2": 70.3, "their_relaxing_in_the_gas_in_rev-vdW-DF2": -0.7, "the_D4_term_of_r²SCAN-D4": 32.3, "the_D4_term_of_PBE0-D4": 65.7}, "in_rev-vdW-DF2": {"mean_bonds_Å": {"measured": {"Re–O": 1.694, "Re–C": 2.103}, "relaxed_crystal": {"Re–O": 1.73, "Re–C": 2.069}, "gas": {"Re–O": 1.727, "Re–C": 2.083}}, "crystal": {"density_g_per_cm3": 3.561, "short_contacts_between_molecules_Å": {"O···H": 2.49, "O···C": 3.32, "H···H": 2.49, "Re···Re": 4.36}, "lowest_optical_modes_at_Γ_cm-1": "20 24 39 39 40 44 46 47 48 60 70 70", "space_group": "P2_1/c", "hall_symbol": "-P 2ybc", "cell_Å_and_degrees": [6.416, 5.127, 15.631, 90.0, 107.241, 90.0], "fractional_sites": "Re 0.1841 0.3110 0.1857; O 0.3103 0.1859 0.2912; O 0.9252 0.1874 0.1368; O 0.1917 0.6482 0.1817; C 0.2739 0.2907 0.0080; C 0.3671 0.1907 0.1040; H 0.2735 0.5052 0.0049; H 0.3739 0.2193 0.9664; H 0.1066 0.2207 0.9763; H 0.3696 0.9754 0.1084; H 0.5345 0.2625 0.1365"}, "gas": {"Re(Et)O3": {"search": "The learned potential OrbMol-v2 relaxed 16 shaken starts, with any groups turned, and no other isomer tried. DFT relaxed the shape that it has in the crystal's start, and the potential's lowest. They ended within 0.3 kJ/mol.", "ligand_atoms_at_bonding_distance": "Re has 1 C and 3 O", "dipole_D": 3.69, "symmetry_within_0.3_Å": {"symmetry_number": 1}, "lowest_modes_cm-1": "77 135 173 239 245 272 315 316 536 649 907 932", "structure_Å": "Re -0.126 0.132 0.086; O -1.488 -0.502 -0.768; O 0.611 1.476 -0.710; O -0.445 0.420 1.758; C 1.708 -1.771 -1.394; C 1.303 -1.383 0.030; H 2.463 -2.573 -1.360; H 0.849 -2.141 -1.972; H 2.145 -0.920 -1.936; H 0.862 -2.231 0.583; H 2.158 -1.010 0.619"}}}, "run_times": ["r²SCAN single point on a molecule, to choose its spin, in VASP (11 atoms): 162 s on 16 vCPUs (AMD EPYC).", "rev-vdW-DF2 relaxation of a crystal and its cell in VASP (44 atoms): 416 s on 16 vCPUs (AMD EPYC).", "rev-vdW-DF2 force constants of a crystal by finite differences in VASP, 2 runs (176 atoms): 4,669 to 4,910 s each on 16 vCPUs (AMD EPYC).", "phonons and free energies from the force constants, in Phonopy (44 atoms): 2 s on 4 vCPUs (AMD EPYC).", "single points on a crystal, up to r²SCAN+rVV10, in VASP (44 atoms): 296 s on 16 vCPUs (AMD EPYC).", "single points on a crystal, up to PBE0, in VASP (44 atoms): 1,745 s on 16 vCPUs (AMD EPYC).", "rev-vdW-DF2 single point on a molecule in its crystal's shape, in VASP (11 atoms): 111 s on 16 vCPUs (AMD EPYC).", "a search of a molecule's shapes, with the learned potential OrbMol-v2 (11 atoms): 20 s on 8 vCPUs (AMD EPYC).", "rev-vdW-DF2 relaxation of a molecule in VASP, 2 runs (11 atoms): 268 to 317 s each on 16 vCPUs (AMD EPYC).", "rev-vdW-DF2 force constants of a molecule by finite differences in VASP (11 atoms): 1,162 s on 16 vCPUs (AMD EPYC).", "single points on a molecule, up to r²SCAN+rVV10, in VASP (11 atoms): 211 s on 16 vCPUs (AMD EPYC).", "single points on a molecule, up to PBE0, in VASP (11 atoms): 90 s on 16 vCPUs (AMD EPYC)."]}